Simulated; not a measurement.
{"formula": "ErNiIn", "space_group": "P-62m", "property": "relaxed structure and formation energy", "method": {"name": "r²SCAN", "program": "our DFT code", "known_error": "On compounds of trivalent lanthanides with 4f in the core in our tests, it missed measured volumes by 1.5% and five formation enthalpies by 0.1 eV per atom on average. Its competing phases and elements may have used one too. Put on one zero, their energies agreed within 0.13 meV per atom in nine of ten, but about one magnetic run in fifty ended in another state."}, "notes": ["A learned potential took the relaxation's first steps, and DFT finished it. No distortion of lower symmetry was looked for, except any that an order of spins or orbitals brings, so the crystal may be unstable against one.", "The hull is built from a list of measured and predicted phases of these elements, in the same method. Most of those were relaxed by a learned potential and then loosely by DFT, which in a few left the potential's cell as it was.", "The states at the Fermi level are averaged over about 0.1 eV.", "A label such as Ni1 counts that element's sites, in the structure's order.", "Er is calculated as trivalent, with its 4f electrons held in the core, so their moment and levels are left out. Its PAW file is pslibrary's, regenerated with an added f projector that was set by agreement with VASP.", "Holding 4f in the core leaves false steps in formation energy from one lanthanide to the next. The energy above the hull mostly cancels these steps. A frozen 4f shell overstates the lanthanides' contraction. In our r²SCAN tests against measured cells, insulators' volumes were typically 2% too large with Pr or Nd and 1 to 2% too small with Dy to Tm, against 0.5% too large with Y, La or Lu."], "values": {"formation_energy_eV_per_atom": -0.568, "energy_above_hull_meV_per_atom": 6, "band_gap_eV": 0.0, "states_at_fermi_level_per_eV_per_atom": 0.83, "unenhanced_sommerfeld_coefficient_mJ_per_K2_per_mol_of_atoms": 1.96, "density_g_per_cm3": 9.72, "volume_Å3_per_atom": 19.41, "magnetic_order_without_4f_moments": "none", "dimensions_of_bonding": 3, "is_polar": false, "nearest_neighbours_Å": {"Ni–In": 2.64, "Er–Ni": 2.9}, "neighbours": {"Er": "5 Ni (4 at 2.90 and 1 at 3.03 Å) and 6 In (2 at 3.08 and 4 at 3.23 Å)", "Ni1": "6 In at 2.64 Å and 3 Er at 3.03 Å", "Ni2": "3 In at 2.79 Å and 6 Er at 2.90 Å", "In": "4 Ni (2 at 2.64 and 2 at 2.79 Å) and 6 Er (2 at 3.08 and 4 at 3.23 Å)"}, "shortest_distances_of_other_pairs_Å": {"In–In": 3.26, "Er–Er": 3.71, "Ni–Ni": 3.71}, "lowest_mixture_of_other_formulas": [{"formula": "Er3Ni2In4", "space_group": "P-6", "share_of_atoms": 0.5, "formation_energy_eV_per_atom": -0.601, "structure_is_by_analogy": true}, {"formula": "Er2Ni2In", "space_group": "Cmmm", "share_of_atoms": 0.278, "formation_energy_eV_per_atom": -0.586, "structure_is_from": "the Materials Project"}, {"formula": "ErNi2In", "space_group": "Pmma", "share_of_atoms": 0.222, "formation_energy_eV_per_atom": -0.497, "structure_is_by_analogy": true}], "energy_above_that_mixture_meV_per_atom": 6}, "structure": {"cell": {"a": 7.375, "c": 3.708}, "sites": [["Er", "3f", 0.4104, 0, 0], ["Ni", "1a", 0, 0, 0], ["Ni", "2d", "1/3", "2/3", 0.5], ["In", "3g", 0.7445, 0, 0.5]], "relaxed_in": "r²SCAN", "before_relaxation": {"source": "a calculated one from the Materials Project", "space_group": "P-62m", "cell": {"a": 7.377, "c": 3.714}, "sites": [["Er", "3f", 0.411, 0, 0], ["Ni", "1a", 0, 0, 0], ["Ni", "2d", "1/3", "2/3", 0.5], ["In", "3g", 0.7447, 0, 0.5]]}}, "notes_on_the_results": {"notes": ["The formation energy is relative to hcp Er (taken without spin, though weak 5d moments would lower it by about 20 meV per atom), ferromagnetic fcc Ni and tetragonal In.", "Another structure of this formula, one built by analogy with a form of ErNiGa, in space group Pnma, lies 18 meV per atom above the crystal.", "The relaxed crystal is itself among the listed phases, one from the Materials Project, and the Materials Project or the COD lists a sample in its space group.", "No lower state came from starting with parallel spins."]}, "run_times": {"relaxation_and_ground_state": ["The learned potential PET-OMat, first guess at the structure, which DFT may not use (9 atoms): 10 s on 4 vCPUs (AMD EPYC).", "Our DFT code, r²SCAN single point, 5 runs (9 atoms): from 11 s (225 k-points, light settings) to 27 s (63 k-points, spin-polarised) on 4 vCPUs (AMD EPYC), summing to 1.7 min.", "Our DFT code, r²SCAN relaxation (9 atoms, 250 k-points, 7 steps): 36 s on 4 vCPUs (AMD EPYC).", "Our DFT code, r²SCAN relaxation (9 atoms, 637 k-points, 7 steps): 20 s on 16 vCPUs (AMD EPYC).", "Our DFT code, r²SCAN single point with band energies (9 atoms, 297 k-points, bands at 132 k-points): 12 s on 16 vCPUs (AMD EPYC).", "Together these used 18 vCPU-minutes."]}}